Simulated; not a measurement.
{"formula": "C10H13IO5S", "space_group": "P-1", "property": "Bader charges", "method": {"name": "r²SCAN+rVV10, with Bader's analysis of the density", "program": "our DFT code", "known_error": "In our tests on over 100 crystals, our DFT code's and VASP's mean charges of an element differed by 0.01 e in the median, and by about 0.3 e at most, in perchlorates, where our DFT code's match a calculation with all the electrons."}, "notes": ["Sites are numbered by element in the order of the structure's list, and are given only where an element's atoms differ by 0.05 e or more.", "A Bader charge is not an oxidation state: in a salt it's usually smaller, and in an alloy it also counts how the atoms share the space.", "Our own script averages the atoms' charges, and gives any maximum of the density on a bond between two like atoms of a non-metal or metalloid to those atoms.", "The values leave out spin–orbit coupling.", "The remaining notes are on the crystal's structure and ground state.", "In a crystal of molecules, the gap in r²SCAN+rVV10 was typically 35 to 45% narrower than by G₀W₀ in our tests."], "values": {"mean_charges_e": {"C": 0.12, "H": 0.09, "O": -1.19, "S": 1.24, "I": 2.3}, "charges_of_unlike_sites_e": {"C1": 0.0, "C2": 0.0, "C3": -0.3, "C4": 1.62, "C5": -0.02, "C6": -0.22, "C7": 0.39, "C8": -0.04, "C9": -0.02, "C10": -0.23, "H1": 0.1, "H2": 0.1, "H3": 0.07, "H4": 0.07, "H5": 0.1, "H6": 0.1, "H7": 0.11, "H8": 0.06, "H9": 0.1, "H10": 0.08, "H11": 0.13, "H12": 0.07, "H13": 0.11, "O1": -1.16, "O2": -1.33, "O3": -1.22, "O4": -1.12, "O5": -1.1}, "mean_basin_volumes_Å3": {"C": 10.1, "H": 6.1, "O": 16.8, "S": 16.5, "I": 17.8}}, "structure": {"cell": {"a": 7.89, "b": 8.819, "c": 9.995, "alpha": 81.13, "beta": 75.79, "gamma": 67.46}, "sites": [["C", "2i", -0.0002, 0.1841, 0.3956], ["C", "2i", 0.0436, 0.9471, 0.7825], ["C", "2i", 0.0666, 0.108, 0.2707], ["C", "2i", 0.1255, 0.2376, 0.4479], ["C", "2i", 0.1812, 0.7981, 0.5312], ["C", "2i", 0.1716, 0.6735, 0.0847], ["C", "2i", 0.1676, 0.3669, 0.6192], ["C", "2i", 0.2234, 0.93, 0.7077], ["C", "2i", 0.2916, 0.8564, 0.5823], ["C", "2i", 0.3044, 0.5037, 0.8538], ["H", "2i", 0.0101, -0.0027, 0.1191], ["H", "2i", 0.0347, 0.7174, 0.0561], ["H", "2i", 0.0748, 0.4471, 0.7001], ["H", "2i", 0.157, 0.6722, 0.1962], ["H", "2i", 0.1608, 0.5642, 0.8386], ["H", "2i", 0.2339, 0.7441, 0.4321], ["H", "2i", 0.2535, 0.7492, 0.0326], ["H", "2i", 0.2401, 0.4324, 0.5392], ["H", "2i", 0.2695, 0.2589, 0.6619], ["H", "2i", 0.3081, 0.9767, 0.7482], ["H", "2i", 0.3738, 0.3833, 0.8106], ["H", "2i", 0.3871, 0.5815, 0.8126], ["H", "2i", 0.4298, 0.8458, 0.5233], ["O", "2i", 0.0461, 0.318, 0.5623], ["O", "2i", 0.1594, 0.377, 0.092], ["O", "2i", 0.2893, 0.2108, 0.3904], ["O", "2i", 0.3128, 0.999, 0.0081], ["O", "2i", 0.4496, 0.8641, 0.2516], ["S", "2i", 0.2956, 0.4665, 0.0359], ["I", "2i", 0.3504, 0.06, 0.1611]], "relaxed_in": "r²SCAN+rVV10", "starting_structure": "a measured one from the Crystallography Open Database"}, "ground_state": {"method": "r²SCAN+rVV10", "program": "our DFT code", "energy_above_hull_meV_per_atom": 353, "magnetic_order": "none"}, "notes_on_the_results": {"notes": ["The basins leave out 4% of the cell, where the density is under 0.001 electrons per bohr³.", "The remaining notes are on the crystal's structure and ground state.", "Its volume ends 5% smaller than in the measured structure from which it began. The calculation leaves out thermal and zero-point expansion."]}, "run_times": {"this_property": ["Our DFT code, r²SCAN+rVV10 single point with Bader charges (60 atoms, 75 k-points): 43 s on 16 vCPUs (Intel Xeon)."]}}